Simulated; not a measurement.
{"formula": "TiFeRuSi", "space_group": "F-43m", "property": "effective masses", "method": {"name": "r²SCAN without spin–orbit coupling or phonons, as the bare bands' conductivity masses, averaged over each edge's carriers at 300 K", "program": "The DFT code and BoltzTraP2 26.3.1", "known_error": "We have no test on the edges of a gap that may lie between d levels, whose masses depend strongly on the functional."}, "notes": ["The distance to the next band is the least at one k-point, among the states within 0.1 eV of the edge.", "The remaining notes are on the crystal's structure and ground state.", "r²SCAN puts the magnetic metals Cr, Fe and Co too low in energy beside many of their compounds, so one that has been made can seem unstable, most of all where that element is among its competing phases.", "In an intermetallic compound, boride, carbide or silicide of a transition metal, the gap in r²SCAN can be too wide as well as too narrow."], "caution": "Some of these results are doubtful; see the notes after them.", "values": {"electron_mass_mₑ": 0.92, "electron_density_of_states_mass_mₑ": 1.9, "effective_density_of_conduction_states_at_300_K_per_cm3": 6.4e+19, "conduction_bottom_at": "X", "distance_to_the_next_conduction_band_eV": 0.05, "hole_mass_mₑ": 0.4, "hole_density_of_states_mass_mₑ": 0.81, "effective_density_of_valence_states_at_300_K_per_cm3": 1.8e+19, "valence_top_at": "Γ", "distance_to_the_next_valence_band_eV": 0.0}, "structure": {"cell": {"a": 5.821}, "sites": [["Ti", "4a", 0, 0, 0], ["Fe", "4c", 0.25, 0.25, 0.25], ["Ru", "4d", 0.75, 0.75, 0.75], ["Si", "4b", 0.5, 0.5, 0.5]], "relaxed_in": "r²SCAN", "starting_structure": "a calculated one from the Open Quantum Materials Database"}, "ground_state": {"method": "r²SCAN", "program": "dft", "energy_above_hull_meV_per_atom": 39, "magnetic_order": "none"}, "notes_on_the_results": {"notes": ["Three bands meet at the valence top.", "The gap of these bands, 0.59 eV, is well under HSE06's with spin–orbit coupling, 1.36, but HSE06 can overstate the gaps of such compounds, so either may be the nearer."]}, "run_times": {"this_property": ["r²SCAN single point with band energies, 6 runs (4 atoms, 432 k-points): from 6 s (bands at 45 k-points) to 13 s (bands at 320 k-points) on 4 vCPUs (AMD EPYC), summing to 52 s.", "BoltzTraP2, band interpolation and Boltzmann transport (4 atoms, 6 bands, 426 irreducible k-points): 31 s on 4 vCPUs (Intel Xeon).", "Together these used 5.5 vCPU-minutes."]}}